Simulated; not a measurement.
{"formula": "Ba3Rh7Si2", "space_group": "R-3m", "property": "relaxed structure and formation energy", "method": {"name": "r²SCAN", "program": "dft", "known_error": "On alloys and other crystals with few anions or none in our tests, it missed measured formation enthalpies by 0.05 eV per atom and volumes by 1.5% on average. Its competing phases and elements may have used any of our builds. Put on one zero, their energies agreed within 0.13 meV per atom in nine of ten, but about one magnetic run in fifty ended in another state."}, "notes": ["A learned potential took the relaxation's first steps, and DFT finished it. No distortion of lower symmetry was looked for, except any that an order of spins or orbitals brings, so the crystal may be unstable against one.", "In our tests the cohesive energies of 22 transition metals missed by 0.4 eV per atom on average, and a compound carries its elements' errors in proportion.", "The states at the Fermi level are averaged over about 0.1 eV.", "A label such as Ba1 counts that element's sites, in the structure's order.", "The formation energy is relative to bcc Ba, fcc Rh and diamond Si.", "Our list of phases has no other structure of this formula, so none was compared."], "structure": {"cell": {"a": 5.756, "c": 23.891}, "sites": [["Ba", "3a", 0, 0, 0], ["Ba", "6c", 0, 0, 0.1421], ["Rh", "3b", 0, 0, 0.5], ["Rh", "18h", 0.1602, 0.8398, 0.4042], ["Si", "6c", 0, 0, 0.3309]], "relaxed_in": "r²SCAN", "before_relaxation": {"source": "a guess, made by putting other elements into another crystal's structure, and relaxing or resizing it with learned potentials", "space_group": "R-3m", "cell": {"a": 5.865, "c": 23.195}, "sites": [["Ba", "3a", 0, 0, 0], ["Ba", "6c", 0, 0, 0.1447], ["Rh", "3b", 0, 0, 0.5], ["Rh", "18h", 0.1581, 0.8419, 0.4032], ["Si", "6c", 0, 0, 0.329]]}}, "values": {"formation_energy_eV_per_atom": -0.565, "energy_above_hull_meV_per_atom": 0, "cohesive_energy_eV_per_atom": 5.03, "band_gap_eV": 0.0, "states_at_fermi_level_per_eV_per_atom": 0.53, "unenhanced_sommerfeld_coefficient_mJ_per_K2_per_mol_of_atoms": 1.26, "density_g_per_cm3": 8.64, "volume_Å3_per_atom": 19.04, "magnetic_order": "none", "dimensions_of_bonding": 3, "is_polar": false, "nearest_neighbours_Å": {"Rh–Si": 2.37, "Rh–Rh": 2.77, "Ba–Si": 3.32, "Ba–Rh": 3.34}, "neighbours": {"Ba1": "6 Si at 3.32 Å, 12 Rh at 3.34 Å and 2 Ba at 3.39 Å", "Ba2": "12 Rh (6 at 3.34, 3 at 3.35 and 3 at 3.37 Å) and 4 Ba (1 at 3.39 and 3 at 3.52 Å)", "Rh1": "6 Rh at 2.79 Å and 6 Ba at 3.37 Å [icosahedron]", "Rh2": "2 Si at 2.37 and 2.38 Å (89° apart), 5 Rh (2 at 2.77, 1 at 2.79 and 2 at 2.99 Å) and 5 Ba (4 at 3.34 and 1 at 3.35 Å)", "Si": "6 Rh (3 at 2.37 and 3 at 2.38 Å), 3 Ba at 3.32 Å and 3 Si at 3.33 Å"}, "lowest_mixture_of_other_formulas": [{"formula": "BaRh2", "space_group": "P4_332", "share_of_atoms": 0.5, "formation_energy_eV_per_atom": -0.195, "structure_is_from": "our own calculations"}, {"formula": "BaRh3Si2", "space_group": "Imma", "share_of_atoms": 0.5, "formation_energy_eV_per_atom": -0.876, "structure_is_by_analogy": true}], "energy_above_that_mixture_meV_per_atom": -29}, "notes_on_the_results": {"notes": ["The hull is built from a list of measured and predicted phases of these elements, in the same method. Most of those were relaxed by a learned potential and then loosely by DFT, which in a few left the potential's cell as it was. Where a further search of such a phase's structure and magnetic order ended lower and lowers the hull, that result counts.", "The relaxed crystal is itself among the listed phases, one built by analogy with a form of Ba₃Rh₇B₂.", "No lower state came from starting with parallel or opposed spins."]}, "run_times": {"relaxation_and_ground_state": ["The learned potential PET-MAD, first guess at the structure, which DFT may not use (12 atoms): 8 s on 4 vCPUs (Intel Xeon).", "r²SCAN single point, 7 runs (12 atoms): from 10 s (196 k-points, light settings) to 20 s (196 k-points, spin-polarised, light settings) on 4 vCPUs (AMD EPYC), summing to 1.9 min.", "r²SCAN single point, 3 runs (24 atoms, spin-polarised, light settings): from 15 s (98 k-points) to 35 s (100 k-points) on 16 vCPUs (AMD EPYC), summing to 71 s.", "r²SCAN relaxation (12 atoms, 196 k-points, 6 steps): 11 s on 16 vCPUs (AMD EPYC).", "r²SCAN single point with band energies (12 atoms, 196 k-points, bands at 151 k-points): 17 s on 16 vCPUs (AMD EPYC).", "Together these used 34 vCPU-minutes."]}}